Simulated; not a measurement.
{"formula": "KVI4", "space_group": "P-1", "property": "effective masses", "method": {"name": "r²SCAN+U+rVV10 without spin–orbit coupling or phonons, as the bare bands' conductivity masses, averaged over each edge's carriers at 300 K", "program": "The DFT code and BoltzTraP2 26.3.1"}, "notes": ["The layers lie in the ac plane.", "A carrier's mass is the harmonic mean over directions.", "The distance to the next band is the least at one k-point, among the states within 0.1 eV of the edge.", "Spin–orbit coupling on its heavy atoms can change the masses markedly.", "The moments are held in their order, which a real crystal may have lost at 300 K. Another order, even of nearly the same energy, can halve or double a heavy mass.", "Values are capped at 50 mₑ. A heavier mass is only rough, and the interpolation's noise can make it far too light.", "These masses can depend strongly on the U, and with the same U two codes differed by a quarter in one of our tests. Real carriers in such a crystal may hop as small polarons, which are left out.", "The remaining notes are on the crystal's structure and ground state.", "The crystal's structure is within 0.1 Å of space group C2/m.", "In our tests on five chlorides and bromides, the gap in r²SCAN with a U was up to 1.5 eV too narrow.", "With spin–orbit coupling a gap in r²SCAN+U+rVV10 is usually too narrow, so it needn't be nearer the real one than the gap without.", "r²SCAN+U+rVV10 can choose the wrong magnetic order, or give one to a crystal that really has none.", "With a U, an order of the d orbitals can distort a crystal far more than it really does."], "caution": "Some of these results are doubtful; see the notes after them.", "values": {"electron_mass_mₑ": 11, "electron_masses_by_direction_mₑ": {"at 10° from a": 4.7, "at 19° from the normal to the ac plane": 22, "at 2° from the normal to the ab plane": "over 50"}, "electron_mass_within_layers_mₑ": 9.3, "electron_density_of_states_mass_mₑ": 11, "effective_density_of_conduction_states_at_300_K_per_cm3": 8.8e+20, "distance_to_the_next_conduction_band_of_its_spin_eV": 0.83, "hole_mass_mₑ": 1.2, "hole_masses_by_direction_mₑ": {"along a": 0.52, "at 12° from [011]": 2.0, "at 18° from [01−1]": 24}, "hole_mass_within_layers_mₑ": 0.9, "hole_density_of_states_mass_mₑ": 2.0, "effective_density_of_valence_states_at_300_K_per_cm3": 6.9e+19, "distance_to_the_next_valence_band_of_its_spin_eV": 0.07}, "structure": {"cell": {"a": 4.156, "b": 7.004, "c": 8.567, "alpha": 106.71, "beta": 90.11, "gamma": 106.69}, "sites": [["K", "1a", 0, 0, 0], ["V", "1f", 0.5, 0, 0.5], ["I", "2i", 0.1205, 0.2365, 0.4185], ["I", "2i", 0.365, 0.7252, 0.188]], "relaxed_in": "r²SCAN+U+rVV10 (U = 1 eV on V)", "starting_structure": "a calculated one from the Alexandria database"}, "ground_state": {"method": "r²SCAN+U+rVV10", "program": "dft", "energy_above_hull_meV_per_atom": 63, "magnetic_order": "antiferromagnetic", "kind_of_order_is_decided_in_this_method": false}, "notes_on_the_results": {"notes": ["Electrons: 4.66 mₑ at 10° from a, 21.5 at 19° from the normal to the ac plane and 340 at 2° from the normal to the ab plane, with a harmonic mean of 11.4. Within the layers the mass runs from 4.77 mₑ at 2° from a to 160 at 2° from c, with a harmonic mean of 9.27, or 8.71 with the heavier counted as 50. Their density-of-states mass, with all bands and valleys, is 10.7 mₑ. At the edge's own wavevector, the next band of its spin lies 0.95 eV higher. Among the states within 0.1 eV of the edge, that vertical distance falls to about 0.83 eV.", "The gap of these bands, 0.65 eV, is well under HSE06's, 1.46, but HSE06 can overstate the gaps of such compounds, so either may be the nearer.", "The magnetic cell is twice as large as the crystal's primitive cell. That folds the bands, so the next band can be the same one, brought from another wavevector.", "The remaining notes are on the crystal's structure and ground state.", "The crystal's relaxation began in space group C2/m with 6 atoms in the primitive cell, and didn't keep that symmetry.", "The magnetic order is undecided, since the lowest states are too close to rank with confidence.", "The gap depends on the order: in r²SCAN+U+rVV10 and on the same k-points, another state, with a net moment of 2.0 μB per formula unit, has a gap that is 0.07 eV narrower."], "on_the_method": {"known_error": "We have no test on magnets or on bands as narrow as its electrons', whose masses depend strongly on the functional and the U, and whose real carriers often hop as small polarons."}}, "run_times": {"this_property": ["r²SCAN+U+rVV10 single point with band energies, 6 runs (12 atoms, 90 k-points, spin-polarised): from 20 s (bands at 1 k-point) to 1.9 min (bands at 320 k-points) on 16 vCPUs (Intel Xeon), summing to 7.3 min.", "BoltzTraP2, band interpolation and Boltzmann transport (12 atoms, 12 bands, 591 irreducible k-points): 6 s on 4 vCPUs (Intel Xeon).", "Together these used 2.0 vCPU-hours."]}}